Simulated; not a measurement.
{"series": "Hf0.5Zr0.5O2 with 4 Ce on cation sites, in a cell of 32 formula units, as a (001) film", "what_changes": "the strain", "about": "These values are gathered from the members' own records, and the series may have further members that aren't given here. A pair of members is compared in the methods that have both. The methods disagree on it if two put it in opposite orders, each by more than any stated margin, and it's otherwise too close to tell if one is within that margin. Signs are counted likewise. A percentage is null where the mean size is within the margin. Agreement between methods doesn't show that they're right.", "quantities": [{"quantity": "the monoclinic (P2₁/c) phase's energy over that of the polar phase in the film's named orientation, in meV per formula unit", "methods_and_checks": ["DFT, from structures that the learned potential PET-MAD proposed. Each semilocal functional has its own relaxations, and any other method is a single point on those of r²SCAN+rVV10. A film is a bulk cell, strained from its own composition's stress-free polar phase. This phase takes its lowest orientation on that plane in r²SCAN+rVV10, while the polar one that it's set against isn't turned. The other methods mostly keep that orientation, which needn't be their lowest. The nearest checks against measurements follow, for r²SCAN+rVV10. The tetragonal phase's energy over the monoclinic's at 0 K, against the heats of that change in hot HfO2 and ZrO2: 28% too high on 2 values (mark 30%); the change is 98% off. This missed our marks. Whether the dopants with which one lab found a high remanent polarisation (Y, La, Sr, Ba, Nd, Sm and Er) favour polar over monoclinic HfO2, at 6.25%, more than those with a low one (Al, Ga, In, Mg, Co and Ni): 42 of 42 pairs go the right way. This met our marks. The order within either group wasn't tested. Which way HfO2's phases move with more Y, Sr, Ba, Mg or Ce, against experiment: 5 of 6 go the right way. This met our marks. The wrong one is Mg's."], "members": [{"member": "-2%", "note": "Its own record lists a doubt. The cell that is listed as the monoclinic phase is strongly distorted, and lies 41% of the way to the tetragonal phase.", "r²SCAN": -18.4, "PBEsol": -15.6, "LDA": -3.5, "HSE06": -32.1}, {"member": "0%", "r²SCAN+rVV10": -4.7, "r²SCAN": -19.0, "PBEsol": -22.1, "LDA": -8.6, "HSE06": -29.4}, {"member": "2%", "r²SCAN+rVV10": -43.9, "r²SCAN": -60.8, "PBEsol": -61.7, "LDA": -48.6, "HSE06": -75.2}]}, {"quantity": "the tetragonal (P4₂/nmc) phase's energy over that of the polar phase in the film's named orientation, in meV per formula unit", "methods_and_checks": ["DFT, from structures that the learned potential PET-MAD proposed. Each semilocal functional has its own relaxations, and any other method is a single point on those of r²SCAN+rVV10. A film is a bulk cell, strained from its own composition's stress-free polar phase. This phase takes its lowest orientation on that plane in r²SCAN+rVV10, while the polar one that it's set against isn't turned. The other methods mostly keep that orientation, which needn't be their lowest. The nearest checks against measurements follow, for r²SCAN+rVV10. The tetragonal phase's energy over the monoclinic's at 0 K, against the heats of that change in hot HfO2 and ZrO2: 28% too high on 2 values (mark 30%); the change is 98% off. This missed our marks. Whether the dopants with which one lab found a high remanent polarisation (Y, La, Sr, Ba, Nd, Sm and Er) favour polar over monoclinic HfO2, at 6.25%, more than those with a low one (Al, Ga, In, Mg, Co and Ni): 42 of 42 pairs go the right way. This met our marks. The order within either group wasn't tested. Which way HfO2's phases move with more Y, Sr, Ba, Mg or Ce, against experiment: 5 of 6 go the right way. This met our marks. The wrong one is Mg's."], "members": [{"member": "-2%", "note": "Its own record lists a doubt. Of the Hf and Zr that could have eight bonds in the tetragonal cell, fewer keep them in r²SCAN (21%) than in r²SCAN+rVV10 (100%). So that cell has distorted there, and part of the difference between the functionals is one of structure.", "r²SCAN+rVV10": 16.3, "PBEsol": 10.6, "LDA": -6.6, "HSE06": 16.9}, {"member": "0%", "note": "Its own record lists a doubt. In r²SCAN, the tetragonal phase distorted past our own limits for counting it as that phase.", "r²SCAN+rVV10": 36.1, "PBEsol": 32.1, "LDA": 21.0, "HSE06": 38.3}, {"member": "2%", "note": "No value, as the tetragonal phase relaxed to a structure nearer to the monoclinic phase."}]}, {"quantity": "the best-oriented polar phase's energy over that of the polar phase in the film's named orientation, in meV per formula unit", "methods_and_checks": ["DFT, from structures that the learned potential PET-MAD proposed. Each semilocal functional has its own relaxations, and any other method is a single point on those of r²SCAN+rVV10. A film is a bulk cell, strained from its own composition's stress-free polar phase. This phase takes its lowest orientation on that plane in r²SCAN+rVV10, while the polar one that it's set against isn't turned. The other methods mostly keep that orientation, which needn't be their lowest. The nearest checks against measurements follow, for r²SCAN+rVV10. The tetragonal phase's energy over the monoclinic's at 0 K, against the heats of that change in hot HfO2 and ZrO2: 28% too high on 2 values (mark 30%); the change is 98% off. This missed our marks. Whether the dopants with which one lab found a high remanent polarisation (Y, La, Sr, Ba, Nd, Sm and Er) favour polar over monoclinic HfO2, at 6.25%, more than those with a low one (Al, Ga, In, Mg, Co and Ni): 42 of 42 pairs go the right way. This met our marks. The order within either group wasn't tested. Which way HfO2's phases move with more Y, Sr, Ba, Mg or Ce, against experiment: 5 of 6 go the right way. This met our marks. The wrong one is Mg's."], "members": [{"member": "-2%", "r²SCAN+rVV10": -24.1, "r²SCAN": -23.0, "PBEsol": -23.1, "LDA": -24.4, "HSE06": -26.0}, {"member": "0%", "r²SCAN+rVV10": 0.0, "r²SCAN": 0.0, "PBEsol": 0.0, "LDA": 0.0, "HSE06": 0.0}, {"member": "2%", "r²SCAN+rVV10": -12.7, "r²SCAN": -12.8, "PBEsol": -11.7, "LDA": -11.5, "HSE06": -12.3}], "agreement": {"margin": 2.0, "all methods": {"on_each_member's_sign": {"agree": 2, "disagree": 0, "too_close_to_tell": 1}, "on_each_pair's_order": {"agree": 3, "disagree": 0}}, "r²SCAN against r²SCAN+rVV10": {"on_each_member's_sign": {"agree": 2, "disagree": 0, "too_close_to_tell": 1}, "on_each_pair's_order": {"agree": 3, "disagree": 0}, "mean_difference": 0.333, "mean_absolute_difference_as_percent_of_the_mean_size": 3.3, "mean_absolute_difference_in_changes_between_members_as_percent_of_their_mean_size": 5.0}, "PBEsol against r²SCAN+rVV10": {"on_each_member's_sign": {"agree": 2, "disagree": 0, "too_close_to_tell": 1}, "on_each_pair's_order": {"agree": 3, "disagree": 0}, "mean_difference": 0.667, "mean_absolute_difference_as_percent_of_the_mean_size": 5.4, "mean_absolute_difference_in_changes_between_members_as_percent_of_their_mean_size": 4.1}, "LDA against r²SCAN+rVV10": {"on_each_member's_sign": {"agree": 2, "disagree": 0, "too_close_to_tell": 1}, "on_each_pair's_order": {"agree": 3, "disagree": 0}, "mean_difference": 0.3, "mean_absolute_difference_as_percent_of_the_mean_size": 4.1, "mean_absolute_difference_in_changes_between_members_as_percent_of_their_mean_size": 6.2}, "HSE06 against r²SCAN+rVV10": {"on_each_member's_sign": {"agree": 2, "disagree": 0, "too_close_to_tell": 1}, "on_each_pair's_order": {"agree": 3, "disagree": 0}, "mean_difference": -0.5, "mean_absolute_difference_as_percent_of_the_mean_size": 6.2, "mean_absolute_difference_in_changes_between_members_as_percent_of_their_mean_size": 9.5}}}, {"quantity": "the polar phase's gap, in eV", "methods_and_checks": ["DFT, from structures that the learned potential PET-MAD proposed. Each semilocal functional has its own relaxations, and any other method is a single point on those of r²SCAN+rVV10. A film is a bulk cell, strained from its own composition's stress-free polar phase. The gap counts a defect's level. The nearest checks against measurements follow. The HSE06 gap, against a film of Hf0.5Zr0.5O2: 6% too high on 1 value (mark 10%). This met our marks."], "members": [{"member": "-2%", "r²SCAN+rVV10": 2.4, "r²SCAN": 2.35, "PBEsol": 2.11, "LDA": 2.16, "HSE06": 4.0}, {"member": "0%", "r²SCAN+rVV10": 2.3, "r²SCAN": 2.26, "PBEsol": 2.02, "LDA": 2.08, "HSE06": 3.88}, {"member": "2%", "r²SCAN+rVV10": 2.2, "r²SCAN": 2.18, "PBEsol": 1.93, "LDA": 1.98, "HSE06": 3.74}], "agreement": {"margin": 0.03, "all methods": {"on_each_member's_sign": {"agree": 3, "disagree": 0}, "on_each_pair's_order": {"agree": 3, "disagree": 0}}, "r²SCAN against r²SCAN+rVV10": {"on_each_member's_sign": {"agree": 3, "disagree": 0}, "on_each_pair's_order": {"agree": 3, "disagree": 0}, "mean_difference": -0.0367, "mean_absolute_difference_as_percent_of_the_mean_size": 1.6, "mean_absolute_difference_in_changes_between_members_as_percent_of_their_mean_size": 15.0}, "PBEsol against r²SCAN+rVV10": {"on_each_member's_sign": {"agree": 3, "disagree": 0}, "on_each_pair's_order": {"agree": 3, "disagree": 0}, "mean_difference": -0.28, "mean_absolute_difference_as_percent_of_the_mean_size": 12.2, "mean_absolute_difference_in_changes_between_members_as_percent_of_their_mean_size": 10.0}, "LDA against r²SCAN+rVV10": {"on_each_member's_sign": {"agree": 3, "disagree": 0}, "on_each_pair's_order": {"agree": 3, "disagree": 0}, "mean_difference": -0.227, "mean_absolute_difference_as_percent_of_the_mean_size": 9.9, "mean_absolute_difference_in_changes_between_members_as_percent_of_their_mean_size": 10.0}, "HSE06 against r²SCAN+rVV10": {"on_each_member's_sign": {"agree": 3, "disagree": 0}, "on_each_pair's_order": {"agree": 3, "disagree": 0}, "mean_difference": 1.57, "mean_absolute_difference_as_percent_of_the_mean_size": 68.4, "mean_absolute_difference_in_changes_between_members_as_percent_of_their_mean_size": 30.0}}}, {"quantity": "the barrier to uniform reversal by the tetragonal structure, in meV per formula unit", "methods_and_checks": ["DFT, from structures that the learned potential PET-MAD proposed. Each semilocal functional has its own relaxations, and any other method is a single point on those of r²SCAN+rVV10. A film is a bulk cell, strained from its own composition's stress-free polar phase. A barrier is its top over the starting state, so it leaves out the larger climb from any lower structure on the way. Barriers have no measured values. The nearest checks against measurements follow, for r²SCAN+rVV10. The steepest slope of a uniform reversal's energy against its polarisation, on the route where it's least, against the coercive fields along c of (111) HfO2 films with Ce, Y or Zr: 7.7 times as large on 5 values (mark 50%). This missed our marks. Films switch by nuclei and moving walls."], "members": [{"member": "-2%", "r²SCAN+rVV10": 40.6, "r²SCAN": 41.1, "PBEsol": 34.4, "LDA": 42.2, "HSE06": 37.1}, {"member": "0%", "r²SCAN+rVV10": 42.3, "r²SCAN": 43.6, "PBEsol": 38.3, "LDA": 33.6, "HSE06": 41.2}, {"member": "2%", "note": "No value, for a reason that its own record gives."}], "agreement": {"margin": 2.0, "all methods": {"on_each_member's_sign": {"agree": 2, "disagree": 0}, "on_each_pair's_order": {"agree": 0, "disagree": 1}}, "r²SCAN against r²SCAN+rVV10": {"on_each_member's_sign": {"agree": 2, "disagree": 0}, "on_each_pair's_order": {"agree": 0, "disagree": 0, "too_close_to_tell": 1}, "mean_difference": 0.9, "mean_absolute_difference_as_percent_of_the_mean_size": 2.2, "mean_absolute_difference_in_changes_between_members_as_percent_of_their_mean_size": null}, "PBEsol against r²SCAN+rVV10": {"on_each_member's_sign": {"agree": 2, "disagree": 0}, "on_each_pair's_order": {"agree": 0, "disagree": 0, "too_close_to_tell": 1}, "mean_difference": -5.1, "mean_absolute_difference_as_percent_of_the_mean_size": 12.3, "mean_absolute_difference_in_changes_between_members_as_percent_of_their_mean_size": null}, "LDA against r²SCAN+rVV10": {"on_each_member's_sign": {"agree": 2, "disagree": 0}, "on_each_pair's_order": {"agree": 0, "disagree": 0, "too_close_to_tell": 1}, "mean_difference": -3.55, "mean_absolute_difference_as_percent_of_the_mean_size": 12.4, "mean_absolute_difference_in_changes_between_members_as_percent_of_their_mean_size": null}, "HSE06 against r²SCAN+rVV10": {"on_each_member's_sign": {"agree": 2, "disagree": 0}, "on_each_pair's_order": {"agree": 0, "disagree": 0, "too_close_to_tell": 1}, "mean_difference": -2.3, "mean_absolute_difference_as_percent_of_the_mean_size": 5.5, "mean_absolute_difference_in_changes_between_members_as_percent_of_their_mean_size": null}}}, {"quantity": "the barrier to uniform reversal across the cation planes, in meV per formula unit", "methods_and_checks": ["DFT, from structures that the learned potential PET-MAD proposed. Each semilocal functional has its own relaxations, and any other method is a single point on those of r²SCAN+rVV10. A film is a bulk cell, strained from its own composition's stress-free polar phase. A barrier is its top over the starting state, so it leaves out the larger climb from any lower structure on the way. Barriers have no measured values. The nearest checks against measurements follow, for r²SCAN+rVV10. The steepest slope of a uniform reversal's energy against its polarisation, on the route where it's least, against the coercive fields along c of (111) HfO2 films with Ce, Y or Zr: 7.7 times as large on 5 values (mark 50%). This missed our marks. Films switch by nuclei and moving walls."], "members": [{"member": "-2%", "note": "Its own record lists a doubt. In PBEsol the band across the cation planes settled on another way than in r²SCAN+rVV10, so its top (134.4 meV per formula unit) isn't counted as this route's barrier. In LDA the band across the cation planes settled on another way than in r²SCAN+rVV10, so its top (136.0 meV per formula unit) isn't counted as this route's barrier.", "r²SCAN+rVV10": 131.7, "r²SCAN": 142.5, "HSE06": 156.9}, {"member": "0%", "r²SCAN+rVV10": 147.4, "r²SCAN": 160.4, "PBEsol": 151.5, "LDA": 149.2, "HSE06": 179.3}, {"member": "2%", "r²SCAN+rVV10": 151.4, "r²SCAN": 171.2, "PBEsol": 154.2, "LDA": 142.7, "HSE06": 192.5}], "agreement": {"margin": 2.0, "all methods": {"on_each_member's_sign": {"agree": 3, "disagree": 0}, "on_each_pair's_order": {"agree": 2, "disagree": 1}}, "r²SCAN against r²SCAN+rVV10": {"on_each_member's_sign": {"agree": 3, "disagree": 0}, "on_each_pair's_order": {"agree": 3, "disagree": 0}, "mean_difference": 14.5, "mean_absolute_difference_as_percent_of_the_mean_size": 10.1, "mean_absolute_difference_in_changes_between_members_as_percent_of_their_mean_size": 45.7}, "HSE06 against r²SCAN+rVV10": {"on_each_member's_sign": {"agree": 3, "disagree": 0}, "on_each_pair's_order": {"agree": 3, "disagree": 0}, "mean_difference": 32.7, "mean_absolute_difference_as_percent_of_the_mean_size": 22.8, "mean_absolute_difference_in_changes_between_members_as_percent_of_their_mean_size": 80.7}, "PBEsol against r²SCAN+rVV10": {"on_each_member's_sign": {"agree": 2, "disagree": 0}, "on_each_pair's_order": {"agree": 1, "disagree": 0}, "mean_difference": 3.45, "mean_absolute_difference_as_percent_of_the_mean_size": 2.3, "mean_absolute_difference_in_changes_between_members_as_percent_of_their_mean_size": 32.5}, "LDA against r²SCAN+rVV10": {"on_each_member's_sign": {"agree": 2, "disagree": 0}, "on_each_pair's_order": {"agree": 0, "disagree": 1}, "mean_difference": -3.45, "mean_absolute_difference_as_percent_of_the_mean_size": 3.5, "mean_absolute_difference_in_changes_between_members_as_percent_of_their_mean_size": 262.5}}}, {"quantity": "the barrier on the lowest free path found, in meV per formula unit", "methods_and_checks": ["DFT, from structures that the learned potential PET-MAD proposed. Each semilocal functional has its own relaxations, and any other method is a single point on those of r²SCAN+rVV10. A film is a bulk cell, strained from its own composition's stress-free polar phase. A barrier is its top over the starting state, so it leaves out the larger climb from any lower structure on the way. On a free path the rows of atoms needn't reverse in step, so its barrier depends on the cell's size. The main method is r²SCAN+rVV10. The other methods have only the saddle that is highest in the main one. Barriers have no measured values. The nearest checks against measurements follow, for r²SCAN+rVV10. The steepest slope of a uniform reversal's energy against its polarisation, on the route where it's least, against the coercive fields along c of (111) HfO2 films with Ce, Y or Zr: 7.7 times as large on 5 values (mark 50%). This missed our marks. Films switch by nuclei and moving walls."], "members": [{"member": "-2%", "r²SCAN+rVV10": 33.2, "r²SCAN": 35.5, "PBEsol": 27.0, "LDA": 18.5, "HSE06": 31.8}, {"member": "0%", "r²SCAN+rVV10": 38.4, "r²SCAN": 37.0, "PBEsol": 34.5, "LDA": 28.1, "HSE06": 38.7}, {"member": "2%", "note": "Its own record lists a doubt. In PET-MAD the free path passes through a structure 51 meV per formula unit below both polar states. The barrier that is given counts from the start, and the climb out of that structure is larger. On the free path HSE06 has only a point at the r²SCAN+rVV10 top, and is much lower there. Its own top may lie elsewhere on that path and be higher.", "r²SCAN+rVV10": 13.0, "r²SCAN": 6.5, "PBEsol": 11.4, "LDA": 18.1, "HSE06": 4.0}], "agreement": {"margin": 2.0, "all methods": {"on_each_member's_sign": {"agree": 3, "disagree": 0}, "on_each_pair's_order": {"agree": 1, "disagree": 0, "too_close_to_tell": 2}}, "r²SCAN against r²SCAN+rVV10": {"on_each_member's_sign": {"agree": 3, "disagree": 0}, "on_each_pair's_order": {"agree": 2, "disagree": 0, "too_close_to_tell": 1}, "mean_difference": -1.87, "mean_absolute_difference_as_percent_of_the_mean_size": 12.1, "mean_absolute_difference_in_changes_between_members_as_percent_of_their_mean_size": 34.6}, "PBEsol against r²SCAN+rVV10": {"on_each_member's_sign": {"agree": 3, "disagree": 0}, "on_each_pair's_order": {"agree": 3, "disagree": 0}, "mean_difference": -3.9, "mean_absolute_difference_as_percent_of_the_mean_size": 13.8, "mean_absolute_difference_in_changes_between_members_as_percent_of_their_mean_size": 18.1}, "LDA against r²SCAN+rVV10": {"on_each_member's_sign": {"agree": 3, "disagree": 0}, "on_each_pair's_order": {"agree": 2, "disagree": 0, "too_close_to_tell": 1}, "mean_difference": -6.63, "mean_absolute_difference_as_percent_of_the_mean_size": 35.6, "mean_absolute_difference_in_changes_between_members_as_percent_of_their_mean_size": 78.0}, "HSE06 against r²SCAN+rVV10": {"on_each_member's_sign": {"agree": 3, "disagree": 0}, "on_each_pair's_order": {"agree": 3, "disagree": 0}, "mean_difference": -3.37, "mean_absolute_difference_as_percent_of_the_mean_size": 12.6, "mean_absolute_difference_in_changes_between_members_as_percent_of_their_mean_size": 36.6}}}, {"quantity": "the polarisation that reverses by the tetragonal structure, in μC/cm²", "methods_and_checks": ["DFT, from structures that the learned potential PET-MAD proposed. Each semilocal functional has its own relaxations, and any other method is a single point on those of r²SCAN+rVV10. A film is a bulk cell, strained from its own composition's stress-free polar phase. The nearest checks against measurements follow, for r²SCAN+rVV10. The polarisation by the tetragonal route, against spontaneous ones inferred from Y-doped HfO2 films: 12% off on 3 values (mark 20%). This met our marks. That polarisation, against √3 times the remanent one of (111) HfO2 films with Ce, Y or Zr: 2.1 times as large on 5 values (mark 20%); the changes are 46% off; 2 of 2 go the right way. This missed our marks. A remanent value counts only the part of a film that is polar and switches."], "members": [{"member": "-2%", "r²SCAN+rVV10": 53.6, "r²SCAN": 52.2, "PBEsol": 53.3, "LDA": 53.8}, {"member": "0%", "r²SCAN+rVV10": 48.2, "r²SCAN": 46.2, "PBEsol": 48.3, "LDA": 49.8}, {"member": "2%", "r²SCAN+rVV10": 41.3, "r²SCAN": 38.1, "PBEsol": 41.7, "LDA": 45.0}], "agreement": {"margin": 0.3, "all methods": {"on_each_member's_sign": {"agree": 3, "disagree": 0}, "on_each_pair's_order": {"agree": 3, "disagree": 0}}, "r²SCAN against r²SCAN+rVV10": {"on_each_member's_sign": {"agree": 3, "disagree": 0}, "on_each_pair's_order": {"agree": 3, "disagree": 0}, "mean_difference": -2.2, "mean_absolute_difference_as_percent_of_the_mean_size": 4.6, "mean_absolute_difference_in_changes_between_members_as_percent_of_their_mean_size": 14.6}, "PBEsol against r²SCAN+rVV10": {"on_each_member's_sign": {"agree": 3, "disagree": 0}, "on_each_pair's_order": {"agree": 3, "disagree": 0}, "mean_difference": 0.0667, "mean_absolute_difference_as_percent_of_the_mean_size": 0.6, "mean_absolute_difference_in_changes_between_members_as_percent_of_their_mean_size": 5.7}, "LDA against r²SCAN+rVV10": {"on_each_member's_sign": {"agree": 3, "disagree": 0}, "on_each_pair's_order": {"agree": 3, "disagree": 0}, "mean_difference": 1.83, "mean_absolute_difference_as_percent_of_the_mean_size": 3.8, "mean_absolute_difference_in_changes_between_members_as_percent_of_their_mean_size": 28.5}}}, {"quantity": "the polarisation that reverses across the cation planes, in μC/cm²", "methods_and_checks": ["DFT, from structures that the learned potential PET-MAD proposed. Each semilocal functional has its own relaxations, and any other method is a single point on those of r²SCAN+rVV10. A film is a bulk cell, strained from its own composition's stress-free polar phase. The nearest checks against measurements follow, for r²SCAN+rVV10. The polarisation by the tetragonal route, against spontaneous ones inferred from Y-doped HfO2 films: 12% off on 3 values (mark 20%). This met our marks. That polarisation, against √3 times the remanent one of (111) HfO2 films with Ce, Y or Zr: 2.1 times as large on 5 values (mark 20%); the changes are 46% off; 2 of 2 go the right way. This missed our marks. A remanent value counts only the part of a film that is polar and switches."], "members": [{"member": "-2%", "r²SCAN+rVV10": 70.6, "r²SCAN": 71.3, "PBEsol": 71.2, "LDA": 72.7}, {"member": "0%", "r²SCAN+rVV10": 71.0, "r²SCAN": 72.4, "PBEsol": 71.4, "LDA": 71.8}, {"member": "2%", "r²SCAN+rVV10": 73.5, "r²SCAN": 76.0, "PBEsol": 73.3, "LDA": 71.9}], "agreement": {"margin": 0.3, "all methods": {"on_each_member's_sign": {"agree": 3, "disagree": 0}, "on_each_pair's_order": {"agree": 0, "disagree": 2, "too_close_to_tell": 1}}, "r²SCAN against r²SCAN+rVV10": {"on_each_member's_sign": {"agree": 3, "disagree": 0}, "on_each_pair's_order": {"agree": 3, "disagree": 0}, "mean_difference": 1.53, "mean_absolute_difference_as_percent_of_the_mean_size": 2.1, "mean_absolute_difference_in_changes_between_members_as_percent_of_their_mean_size": 62.1}, "PBEsol against r²SCAN+rVV10": {"on_each_member's_sign": {"agree": 3, "disagree": 0}, "on_each_pair's_order": {"agree": 2, "disagree": 0, "too_close_to_tell": 1}, "mean_difference": 0.267, "mean_absolute_difference_as_percent_of_the_mean_size": 0.6, "mean_absolute_difference_in_changes_between_members_as_percent_of_their_mean_size": 27.6}, "LDA against r²SCAN+rVV10": {"on_each_member's_sign": {"agree": 3, "disagree": 0}, "on_each_pair's_order": {"agree": 0, "disagree": 2, "too_close_to_tell": 1}, "mean_difference": 0.433, "mean_absolute_difference_as_percent_of_the_mean_size": 2.1, "mean_absolute_difference_in_changes_between_members_as_percent_of_their_mean_size": 127.6}}}]}